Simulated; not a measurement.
{"formula": "La4ZnAl3", "space_group": "P4/mmm", "property": "orbital make-up of the electronic states", "method": {"name": "r²SCAN, with Löwdin's projections of the states", "program": "our DFT code", "known_error": "In our tests on 61 crystals, our DFT code and VASP agreed within 0.05 eV on a centre and 1 point on a share nine times in ten, but another choice of orbitals often changes a share by 10 to 60% of itself, and typically moves a centre by 0.1 eV, or by 0.3 for an early metal's d and 0.7 for a metal's p."}, "notes": ["Our DFT code projects the states on free atoms' orbitals, made orthogonal by Löwdin's method, and our own script averages over energy, so counts and shares are approximate.", "A shell's centre is the mean energy of the middle 80% of its filled states, over all its element's atoms, and its marks are the means around their 10% and 90% points. Its count includes its share of the bonds, so a formally empty shell has one too.", "In our tests against measurement (in arXiv:1505.05245 and arXiv:2007.11150), r²SCAN put the d states of Zn and Cd 1.6 to 3.2 eV too high.", "Energies are from the Fermi level, and states are counted down to −12 eV, or −17 for La 5d, Zn 3d and Al 3p. A shell may have gaps between its marks, so its centre is a mean and needn't be a level. Weight in a distant band can pull a mark far out, and the centre too.", "Densities of states are of both spins, and are converged to about 5%, except beside narrow peaks and in dips. Those at the Fermi level are averaged over about 0.1 eV, so beside a steep edge they take in its tail.", "The rest of the states lies in shells that aren't named, such as most elements' outer s, or in no orbital, as between the atoms. Most metals' empty p shells aren't projected on, so their neighbours' counts and shares take in part of that weight.", "The d shell of La is wide enough to take in part of the neighbours' states, so its weight in the filled states and at the Fermi level can be too high.", "The f shell of La is empty in the free atom, so its count is mixed in from other states, and its weight in the filled states and at the Fermi level depends much on the projection."], "structure": {"cell": {"a": 3.754, "c": 15.572}, "sites": [["La", "2g", 0, 0, 0.122], ["La", "2g", 0, 0, 0.3739], ["Zn", "1c", 0.5, 0.5, 0], ["Al", "1d", 0.5, 0.5, 0.5], ["Al", "2h", 0.5, 0.5, 0.2458]], "relaxed_in": "r²SCAN", "starting_structure": "a guess, made by putting other elements into a known structure and scaling its cell"}, "values": {"filled_shells": {"La 5d": {"electrons_per_atom": 2.4, "centre_eV": -1.73, "lower_mark_eV": -4.6, "upper_mark_eV": -0.3}, "La 4f": {"electrons_per_atom": 0.2, "centre_eV": -0.89, "lower_mark_eV": -3.1, "upper_mark_eV": -0.1}, "Zn 3d": {"electrons_per_atom": 9.9, "centre_eV": -7.15, "lower_mark_eV": -7.2, "upper_mark_eV": -7.1}, "Al 3p": {"electrons_per_atom": 1.9, "centre_eV": -1.39, "lower_mark_eV": -3.4, "upper_mark_eV": -0.3}}, "states_at_the_fermi_level_per_eV_per_atom": 0.7, "mean_states_per_eV_per_atom_in_ranges_from_the_fermi_level": {"−1.5 to 0 eV": 0.82, "−0.3 to 0 eV": 0.81, "0 to 0.3 eV": 0.48, "0 to 1.5 eV": 1.01}, "shares_at_the_fermi_level_percent": {"La 5d": 58, "Al 3p": 22, "La 4f": 8, "the rest": 12}, "states_at_the_fermi_level_per_eV_per_atom_of_its_element": {"La 5d": 0.8, "La 4f": 0.11, "Zn 3d": 0.017, "Al 3p": 0.41}}, "ground_state": {"method": "r²SCAN", "program": "our DFT code", "energy_above_hull_meV_per_atom": 66, "magnetic_order": "none"}, "notes_on_the_results": {"notes": ["Within 1.5 eV of the Fermi level the density of states, per eV and atom and averaged over about 0.1 eV, is highest (1.76) at +1.00 eV. Within 1.5 eV of the Fermi level it is lowest (0.25) at +0.45 eV."]}, "run_times": {"this_property": ["Our DFT code, r²SCAN single point with density of states (8 atoms, 300 k-points, 1,620-point k-mesh for the density of states): 12 s on 16 vCPUs (AMD EPYC)."]}}